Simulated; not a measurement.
{"formula": "BaSrAuP", "space_group": "F-43m", "property": "refractive index and optical absorption", "method": {"name": "r²SCAN+rVV10 by independent particles, moved to HSE06's gap, without excitons, local fields, phonons or spin–orbit coupling", "program": "dft", "known_error": "In our tests on 54 crystals with direct gaps over 1.2 eV, it missed the refractive index measured below the gap by 3% on average, while Abbe numbers were about a quarter too high, and absorption near the edge was often only half the measured."}, "notes": ["Coordinates of k are in the reciprocal axes of the conventional cell."], "caution": "Some of these results are doubtful; see the notes after them.", "structure": {"cell": {"a": 7.657}, "sites": [["Ba", "4a", 0, 0, 0], ["Sr", "4b", 0.5, 0.5, 0.5], ["Au", "4c", 0.25, 0.25, 0.25], ["P", "4d", 0.75, 0.75, 0.75]], "relaxed_in": "r²SCAN+rVV10", "starting_structure": "a calculated one from the Alexandria database"}, "values": {"refractive_index_at_long_wavelengths": 3.9, "electronic_permittivity": 15.2, "refractive_index_at_589_nm": 3.04, "abbe_number": null, "onset_of_direct_absorption_at_1_per_μm_eV": 1.33, "onset_above_band_gap_eV": 0.37, "onset_of_direct_absorption_at_10_per_μm_eV": 1.37, "direct_absorption_at_589_nm_per_μm": 51, "efficiency_of_an_ideal_solar_cell_0.5_μm_thick_by_direct_absorption_percent": 21.6}, "ground_state": {"method": "r²SCAN+rVV10", "program": "dft", "energy_above_hull_meV_per_atom": 67, "magnetic_order": "none"}, "notes_on_the_results": {"notes": ["Every transition is moved up by 0.18 eV, which makes the least direct gap 1.33 eV, as in HSE06. The band gap in HSE06 is 0.96 eV, and without phonons nothing is absorbed between the two.", "The transition across r²SCAN+rVV10's least direct gap, at a point near k = (0.45, 0, 0), is allowed: its Kane energy 2|p|²/m is 5.58 eV, as a mean over polarisations.", "Up to 8 eV, the mean ε₂, smoothed by 0.1 eV, has peaks of 27 at 1.7 eV, 17 at 2.7 eV, 17 at 3.2 eV and 9.7 at 6.3 eV.", "Light of 589 nm lies above the direct gap, so the index there is the real part of a complex one, which we haven't tested and which can change fast with the wavelength. The index rises by 0.1407 from 656 to 486 nm, for an Abbe number of 14.4, which doesn't count, since the crystal absorbs at or near those wavelengths.", "Sunlight (AM1.5G) offers 50.2 mA/cm² above the band gap of 0.96 eV, of which a film 500 nm thick on a mirror, with no reflection at its front, absorbs 35.2 by direct transitions. With only the radiative loss of a perfect absorber with that gap, a film's efficiency would be 21.6%. With so indirect a gap a real film also absorbs with a phonon's help, as silicon does, and could be far more efficient.", "Spin–orbit coupling, which is left out, narrows the least direct gap by 0.06 eV, and may move the onsets by as much.", "The onsets share the error of HSE06's gap. In our tests on 27 semiconductors to which it gave under 1 eV, HSE06 missed the measured gap by 0.2 eV on average.", "The remaining notes are on the crystal's structure and ground state.", "At its size, the gap in r²SCAN+rVV10 is typically 20 to 40% too narrow, by our tests, and can be under half the real one."]}, "run_times": {"this_property": ["HSE06 single point with band energies (4 atoms, 5×5×5 k-mesh, bands at 2 k-points): 15 s on 16 vCPUs (AMD EPYC).", "r²SCAN+rVV10 single point with independent-particle optics (4 atoms, 5×5×5 k-mesh, 53 bands, k·p interpolation between the k-points): 17 s on 4 vCPUs (AMD EPYC).", "r²SCAN+rVV10 single point with independent-particle optics (4 atoms, 5×5×5 k-mesh, 1 k-point for the optics, 17 empty bands): 10 s on 4 vCPUs (AMD EPYC).", "Together these used 5.8 vCPU-minutes."]}}